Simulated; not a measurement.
{"formula": "Ca6Sn2O", "space_group": "P-3m1", "property": "relaxed structure and formation energy", "method": {"name": "r²SCAN", "program": "dft", "known_error": "On alloys and other crystals with few anions or none in our tests, it missed measured formation enthalpies by 0.05 eV per atom and volumes by 1.5% on average. Its competing phases and elements may have used one too. Put on one zero, their energies agreed within 0.13 meV per atom in nine of ten, but about one magnetic run in fifty ended in another state."}, "notes": ["A learned potential took the relaxation's first steps, and DFT finished it. No distortion of lower symmetry was looked for, except any that an order of spins or orbitals brings, so the crystal may be unstable against one.", "The values with spin–orbit coupling rest on a further run, with no atom moved. All the others leave it out.", "The hull is built from a list of measured and predicted phases of these elements, in the same method. Most of those were relaxed by a learned potential and then loosely by DFT, which in a few left the potential's cell as it was.", "The formation energy is relative to fcc Ca, grey Sn and O₂ molecules."], "caution": "Some of these results are doubtful; see the notes after them.", "values": {"formation_energy_eV_per_atom": -1.198, "energy_above_hull_meV_per_atom": 62, "cohesive_energy_eV_per_atom": 3.63, "band_gap_eV": 0.17, "gap_is_direct": false, "least_direct_gap_eV": 0.19, "density_g_per_cm3": 3.46, "volume_Å3_per_atom": 26.37, "magnetic_order": "none", "formation_energy_with_spin_orbit_eV_per_atom": -1.198, "band_gap_with_spin_orbit_eV": 0.17, "least_direct_gap_with_spin_orbit_eV": 0.18, "dimensions_of_bonding": 3, "is_polar": false, "nearest_neighbours_Å": {"Ca–O": 2.39, "Ca–Sn": 3.46}, "neighbours": {"Ca": "1 O at 2.39 Å, 8 Ca (2 at 3.38, 2 at 3.39 and 4 at 3.54 Å) and 4 Sn (1 at 3.46, 2 at 3.47 and 1 at 3.55 Å)", "Sn": "12 Ca (3 at 3.46, 6 at 3.47 and 3 at 3.55 Å) [anticuboctahedron]", "O": "6 Ca at 2.39 Å [OCa₆ octahedron]"}, "lowest_mixture_of_other_formulas": [{"formula": "Ca3SnO", "space_group": "Pm-3m", "share_of_atoms": 0.556, "formation_energy_eV_per_atom": -1.807, "structure_is_from": "the Materials Project"}, {"formula": "Ca2Sn", "space_group": "Pnma", "share_of_atoms": 0.333, "formation_energy_eV_per_atom": -0.766, "structure_is_from": "the Materials Project"}, {"formula": "Ca", "share_of_atoms": 0.111}], "energy_above_that_mixture_meV_per_atom": 62}, "structure": {"cell": {"a": 6.937, "c": 5.695}, "sites": [["Ca", "6i", 0.1631, 0.8369, 0.2417], ["Sn", "2d", "1/3", "2/3", 0.7507], ["O", "1a", 0, 0, 0]], "relaxed_in": "r²SCAN", "before_relaxation": {"source": "a calculated one from the Alexandria database", "space_group": "P-3m1", "cell": {"a": 6.981, "c": 5.726}, "sites": [["Ca", "6i", 0.1634, 0.8366, 0.2421], ["Sn", "2d", "1/3", "2/3", 0.7513], ["O", "1a", 0, 0, 0]]}}, "notes_on_the_results": {"notes": ["With a gap as narrow as this crystal's, r²SCAN can put the wrong valley lowest, as it does in Ge.", "Another structure of this formula, one from Alexandria in space group Fm-3m, lies 32 meV per atom below the crystal. That structure has a formation energy of −1.229 eV per atom and 26.3 Å³ per atom, and is listed with 9 atoms in its primitive cell. On its own mesh of k-points, that structure's gap is 0.4 eV in r²SCAN (a full calculation, which looks between those k-points, may find it up to 1 eV narrower, or closed).", "No moments survive from a start with parallel spins.", "The band gap is indirect, from A to a point near k = (0.04, 0, 0.37). At their nearest, the two edges' k-points lie 0.15 Å⁻¹ apart. The least direct gap lies at a point near k = (0, 0, 0.43). Here k is in the reciprocal axes of the conventional cell.", "Spin–orbit coupling changes the gap little, and narrows the direct gaps little on average, so the bands are taken not to be inverted by it.", "In r²SCAN, a gap as narrow as this crystal's is often half the real one, or less."]}, "run_times": {"relaxation_and_ground_state": ["The learned potential PET-MAD, first guess at the structure, which DFT may not use (9 atoms): 18 s on 4 vCPUs (AMD EPYC).", "r²SCAN single point, 5 runs (9 atoms): from 7 s (60 k-points, light settings) to 14 s (48 k-points, spin-polarised) on 4 vCPUs (AMD EPYC), summing to 54 s.", "r²SCAN relaxation (9 atoms, 5×5×5 k-mesh, 4 steps): 18 s on 4 vCPUs (AMD EPYC).", "r²SCAN single point with band energies, 6 runs (9 atoms, 150 k-points): from 13 s (bands at 22 k-points) to 22 s (bands at 70 k-points) on 4 vCPUs (AMD EPYC), summing to 1.7 min.", "r²SCAN+SOC single point with band energies, 2 runs (9 atoms, 60 k-points): 8 s (bands at 11 k-points) and 11 s (with a search for the band edges over many further k-points) on 16 vCPUs (AMD EPYC).", "Together these used 18 vCPU-minutes."]}}